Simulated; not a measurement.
{"formula": "Zr4AgZn5", "space_group": "P4/mmm", "property": "orbital make-up of the electronic states", "method": {"name": "r²SCAN, with Löwdin's projections of the states", "program": "our DFT code", "known_error": "In our tests on 61 crystals, our DFT code and VASP agreed within 0.05 eV on a centre and 1 point on a share nine times in ten, but another choice of orbitals often changes a share by 10 to 60% of itself, and typically moves a centre by 0.1 eV, or by 0.3 for an early metal's d and 0.7 for a metal's p."}, "notes": ["Our DFT code projects the states on free atoms' orbitals, made orthogonal by Löwdin's method, and our own script averages over energy, so counts and shares are approximate.", "A shell's centre is the mean energy of the middle 80% of its filled states, over all its element's atoms, and its marks are the means around their 10% and 90% points. Its count includes its share of the bonds, so a formally empty shell has one too.", "In our tests against measurement (in arXiv:1505.05245 and arXiv:2007.11150), r²SCAN put the d states of Zn and Cd 1.6 to 3.2 eV too high.", "Energies are from the Fermi level, and states are counted down to −12 eV, or −17 for Zr 4d and Zn 3d. A shell may have gaps between its marks, so its centre is a mean and needn't be a level. Weight in a distant band can pull a mark far out, and the centre too.", "Densities of states are of both spins, and are converged to about 5%, except beside narrow peaks and in dips. Those at the Fermi level are averaged over about 0.1 eV, so beside a steep edge they take in its tail.", "The rest of the states lies in shells that aren't named, such as most elements' outer s, or in no orbital, as between the atoms. Most metals' empty p shells aren't projected on, so their neighbours' counts and shares take in part of that weight."], "structure": {"cell": {"a": 3.261, "c": 16.723}, "sites": [["Zr", "2g", 0, 0, 0.1923], ["Zr", "2g", 0, 0, 0.3986], ["Ag", "1a", 0, 0, 0], ["Zn", "1d", 0.5, 0.5, 0.5], ["Zn", "2h", 0.5, 0.5, 0.088], ["Zn", "2h", 0.5, 0.5, 0.297]], "relaxed_in": "r²SCAN", "starting_structure": "a calculated one from the Alexandria database"}, "values": {"filled_shells": {"Zr 4d": {"electrons_per_atom": 3.5, "centre_eV": -1.82, "lower_mark_eV": -5.1, "upper_mark_eV": -0.5}, "Ag 4d": {"electrons_per_atom": 9.8, "centre_eV": -5.41, "lower_mark_eV": -6.8, "upper_mark_eV": -4.4}, "Zn 3d": {"electrons_per_atom": 9.9, "centre_eV": -7.5, "lower_mark_eV": -7.8, "upper_mark_eV": -7.2}}, "states_at_the_fermi_level_per_eV_per_atom": 0.37, "mean_states_per_eV_per_atom_in_ranges_from_the_fermi_level": {"−1.5 to 0 eV": 0.64, "−0.3 to 0 eV": 0.32, "0 to 0.3 eV": 0.5, "0 to 1.5 eV": 0.63}, "shares_at_the_fermi_level_percent": {"Zr 4d": 79, "Zn 3d": 1, "Ag 4d": 1, "the rest": 19}, "states_at_the_fermi_level_per_eV_per_atom_of_its_element": {"Zr 4d": 0.73, "Ag 4d": 0.027, "Zn 3d": 0.009}}, "ground_state": {"method": "r²SCAN", "program": "our DFT code", "energy_above_hull_meV_per_atom": 64, "magnetic_order": "none"}, "notes_on_the_results": {"notes": ["Within 1.5 eV of the Fermi level the density of states, per eV and atom and averaged over about 0.1 eV, is highest (1.04) at −0.75 eV. It stays above half of that from −1.23 to −0.43 eV. Within 1.5 eV of the Fermi level it is lowest (0.32) at −0.10 eV."]}, "run_times": {"this_property": ["Our DFT code, r²SCAN single point with density of states (10 atoms, 363 k-points, 1,600-point k-mesh for the density of states): 17 s on 16 vCPUs (AMD EPYC)."]}}